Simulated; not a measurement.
{"series": "Permittivity and gap: Ruddlesden–Popper A₂ZrO₄, as a (001) film at −2% biaxial strain", "what_changes": "A", "about": "These values are gathered from the members' own records, and the series may have further members that aren't given here. A pair of members is compared in the methods that have both. The methods disagree on it if two put it in opposite orders, each by more than any stated margin, and it's otherwise too close to tell if one is within that margin. Signs are counted likewise. A percentage is null where the mean size is within the margin. Agreement between methods doesn't show that they're right.", "quantities": [{"quantity": "1000 over the static permittivity normal to the film", "methods_and_checks": ["DFT in VASP at 0 K, in small ordered cells, from structures that the learned potential PET-MAD proposed. Each functional has its own relaxations. A ferroelectric cell's permittivity is that of one frozen domain. So a dopant or strain that makes it more polar can lower it here, and yet raise it at room temperature, by bringing the Curie point nearer. No such permittivity has a check against measurements. Of the checks against measurements that bear on such cells, r²SCAN+rVV10 passed 2 and missed 1, as the members' records say."], "members": [{"member": "Ba", "note": "Its own record lists a doubt.", "r²SCAN+rVV10": 44.5, "PBEsol": 40.7, "LDA": 44.5}, {"member": "Ca", "r²SCAN+rVV10": 63.0, "PBEsol": 59.9, "LDA": 60.5}, {"member": "Sr", "r²SCAN+rVV10": 69.1, "PBEsol": 66.1, "LDA": 69.8}], "agreement": {"margin": 0.6, "all methods": {"on_each_member's_sign": {"agree": 3, "disagree": 0}, "on_each_pair's_order": {"agree": 3, "disagree": 0}}, "PBEsol against r²SCAN+rVV10": {"on_each_member's_sign": {"agree": 3, "disagree": 0}, "on_each_pair's_order": {"agree": 3, "disagree": 0}, "mean_difference": -3.3, "mean_absolute_difference_as_percent_of_the_mean_size": 5.6, "mean_absolute_difference_in_changes_between_members_as_percent_of_their_mean_size": 3.3}, "LDA against r²SCAN+rVV10": {"on_each_member's_sign": {"agree": 3, "disagree": 0}, "on_each_pair's_order": {"agree": 3, "disagree": 0}, "mean_difference": -0.6, "mean_absolute_difference_as_percent_of_the_mean_size": 1.8, "mean_absolute_difference_in_changes_between_members_as_percent_of_their_mean_size": 13.0}}}, {"quantity": "1000 over the mean static permittivity", "methods_and_checks": ["DFT in VASP at 0 K, in small ordered cells, from structures that the learned potential PET-MAD proposed. Each functional has its own relaxations. A ferroelectric cell's permittivity is that of one frozen domain. So a dopant or strain that makes it more polar can lower it here, and yet raise it at room temperature, by bringing the Curie point nearer. No such permittivity has a check against measurements. Of the checks against measurements that bear on such cells, r²SCAN+rVV10 passed 2 and missed 1, as the members' records say."], "members": [{"member": "Ba", "note": "Its own record lists a doubt.", "r²SCAN+rVV10": 36.4, "PBEsol": 30.1, "LDA": 31.9}, {"member": "Ca", "r²SCAN+rVV10": 49.3, "PBEsol": 46.2, "LDA": 47.5}, {"member": "Sr", "r²SCAN+rVV10": 40.3, "PBEsol": 40.2, "LDA": 43.8}], "agreement": {"margin": 0.5, "all methods": {"on_each_member's_sign": {"agree": 3, "disagree": 0}, "on_each_pair's_order": {"agree": 3, "disagree": 0}}, "PBEsol against r²SCAN+rVV10": {"on_each_member's_sign": {"agree": 3, "disagree": 0}, "on_each_pair's_order": {"agree": 3, "disagree": 0}, "mean_difference": -3.17, "mean_absolute_difference_as_percent_of_the_mean_size": 7.5, "mean_absolute_difference_in_changes_between_members_as_percent_of_their_mean_size": 48.1}, "LDA against r²SCAN+rVV10": {"on_each_member's_sign": {"agree": 3, "disagree": 0}, "on_each_pair's_order": {"agree": 3, "disagree": 0}, "mean_difference": -0.933, "mean_absolute_difference_as_percent_of_the_mean_size": 7.8, "mean_absolute_difference_in_changes_between_members_as_percent_of_their_mean_size": 62.0}}}, {"quantity": "the permittivity between fields of ±1 MV/cm normal to the film", "methods_and_checks": ["DFT in VASP at 0 K, in small ordered cells, from structures that the learned potential PET-MAD proposed. Each functional has its own relaxations. For such cells it has no check against measurements."], "members": [{"member": "Ba", "note": "Its own record lists a doubt.", "r²SCAN+rVV10": 22.5, "PBEsol": 24.5, "LDA": 22.5}, {"member": "Ca", "r²SCAN+rVV10": 15.9, "PBEsol": 16.7, "LDA": 16.5}, {"member": "Sr", "r²SCAN+rVV10": 14.5, "PBEsol": 15.1, "LDA": 14.3}], "agreement": {"margin": 0.7, "all methods": {"on_each_member's_sign": {"agree": 3, "disagree": 0}, "on_each_pair's_order": {"agree": 3, "disagree": 0}}, "PBEsol against r²SCAN+rVV10": {"on_each_member's_sign": {"agree": 3, "disagree": 0}, "on_each_pair's_order": {"agree": 3, "disagree": 0}, "mean_difference": 1.13, "mean_absolute_difference_as_percent_of_the_mean_size": 6.4, "mean_absolute_difference_in_changes_between_members_as_percent_of_their_mean_size": 17.5}, "LDA against r²SCAN+rVV10": {"on_each_member's_sign": {"agree": 3, "disagree": 0}, "on_each_pair's_order": {"agree": 3, "disagree": 0}, "mean_difference": 0.133, "mean_absolute_difference_as_percent_of_the_mean_size": 1.5, "mean_absolute_difference_in_changes_between_members_as_percent_of_their_mean_size": 10.0}}}, {"quantity": "the gap, in eV", "methods_and_checks": ["DFT in VASP at 0 K, in small ordered cells, from structures that the learned potential PET-MAD proposed. Each functional has its own relaxations, but for the hybrids and any G₀W₀, which are on the r²SCAN+rVV10 structures. Of the checks against measurements that bear on such cells, HSE06 passed 1 and missed none, as the members' records say."], "members": [{"member": "Ba", "note": "Its own record lists a doubt.", "r²SCAN+rVV10": 3.77, "PBEsol": 3.17, "LDA": 3.2, "HSE06": 4.8, "dielectric-dependent hybrid": 5.25}, {"member": "Ca", "r²SCAN+rVV10": 4.65, "PBEsol": 4.11, "LDA": 4.12, "HSE06": 5.79, "dielectric-dependent hybrid": 6.44}, {"member": "Sr", "r²SCAN+rVV10": 4.39, "PBEsol": 3.79, "LDA": 3.8, "HSE06": 5.47, "dielectric-dependent hybrid": 6.1}], "agreement": {"margin": 0.02, "all methods": {"on_each_member's_sign": {"agree": 3, "disagree": 0}, "on_each_pair's_order": {"agree": 3, "disagree": 0}}, "PBEsol against r²SCAN+rVV10": {"on_each_member's_sign": {"agree": 3, "disagree": 0}, "on_each_pair's_order": {"agree": 3, "disagree": 0}, "mean_difference": -0.58, "mean_absolute_difference_as_percent_of_the_mean_size": 13.6, "mean_absolute_difference_in_changes_between_members_as_percent_of_their_mean_size": 6.8}, "LDA against r²SCAN+rVV10": {"on_each_member's_sign": {"agree": 3, "disagree": 0}, "on_each_pair's_order": {"agree": 3, "disagree": 0}, "mean_difference": -0.563, "mean_absolute_difference_as_percent_of_the_mean_size": 13.2, "mean_absolute_difference_in_changes_between_members_as_percent_of_their_mean_size": 6.8}, "HSE06 against r²SCAN+rVV10": {"on_each_member's_sign": {"agree": 3, "disagree": 0}, "on_each_pair's_order": {"agree": 3, "disagree": 0}, "mean_difference": 1.08, "mean_absolute_difference_as_percent_of_the_mean_size": 25.4, "mean_absolute_difference_in_changes_between_members_as_percent_of_their_mean_size": 12.5}, "dielectric-dependent hybrid against r²SCAN+rVV10": {"on_each_member's_sign": {"agree": 3, "disagree": 0}, "on_each_pair's_order": {"agree": 3, "disagree": 0}, "mean_difference": 1.66, "mean_absolute_difference_as_percent_of_the_mean_size": 38.9, "mean_absolute_difference_in_changes_between_members_as_percent_of_their_mean_size": 35.2}}}]}